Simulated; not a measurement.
{"film": "amorphous Zn₂SiO₄", "guest": "Re", "method": "Plane-wave PAW DFT in our DFT code, at Γ, in fixed periodic cells with one added atom of the guest. Many starts were proposed by a learned potential, and r²SCAN found every structure here, with a cutoff of 330 eV, coarse grids and a held total spin. Energies are single points at those structures, with a free spin and the program's search for lower electronic states, in r²SCAN, r²SCAN+rVV10 and PBEsol at 570 eV, and in HSE06 and DD-PBE0 at 510 eV. (The cutoffs are smooth, and the program's warnings quote their upper ends, 10% higher.) Another method may prefer another site, spin or path than r²SCAN's. DD-PBE0 is PBE0 with 1/ε∞ of exact exchange, here 0.32. A full shell with a wide gap was tested for a magnetic state only in r²SCAN. There is no spin–orbit coupling, and no thermal or zero-point term. A cell's highest filled and lowest empty Kohn–Sham levels are given where they lie at the guest, shifted for its images, which can put them outside the gap.", "cells": "The film is modelled by 5 periodic cells, with no surface, which were chosen from 8 for a low energy and a wide gap. They were quenched from the melt, with springs to keep hot anions from pairing: 5 by the learned potential NEP89, under 1 GPa, at a median of about 8 K/ps. The learned potential PET-MAD-S 1.6 then annealed each briefly and kept whichever of 320 or more local disturbances lowered it, and r²SCAN+rVV10 relaxed it to zero stress. This record uses 2 of them.", "check_against_measurements": "We found no measured energy of solution or charge level to check these against. Ten ions' bonds in silica, two silicate glasses and As₂Se₃ were a mean of 3.7% from those in X-ray absorption, and mostly too long, which missed our mark of 3%. The measured ions have compensating charges nearby, which these lack, and six are in a glass of another composition.", "known_errors": "Cells scatter by a median 0.14 eV, and in 10 trials another seed's first search moved the stablest energy by a mean of 0.15 eV (each about 6% of a typical one), and at worst by 0.65 eV. In cells four times as large, 9 energies at charge +1 moved by a mean of 0.02 eV (about 1%), 16 at +2 by 0.10 eV (2%), and 10 at higher charges by 0.25 eV (5%), and at worst by 0.53 eV. About a tenth of charged sites have a potential that is centred away from the guest, and can be further off. VASP's r²SCAN, at the same structures, differed from 21 energies of solution by a mean of 0.04 eV (1.5%). A search twice as hard found a site over 0.1 eV lower for 16 of 81 charges, and ended that much higher for 3. Real films have rarer and deeper sites, and other defects, than a few small cells do, and their density may differ.", "film_alone": {"atoms_in_a_cell": {"O": 64, "Si": 16, "Zn": 32}, "density_g_per_cm3": 4.56, "r²SCAN_permittivity_at_Γ_as_a_median_of_three_cells": {"static": 9.92, "optical": 3.15}, "gap_at_Γ_eV": {"r²SCAN": 2.85, "r²SCAN+rVV10": 2.79, "PBEsol": 2.27, "HSE06": 4.15, "DD-PBE0": 5.62}}, "definitions": "An energy of solution is that of moving one atom from its own crystal (hcp Re, relaxed in each semilocal method on a dense mesh), or from the vacuum, to the lowest site found in a cell. Any electrons go to or from the middle of that method's gap. A real contact sets another Fermi level, and each eV higher adds the charge × 1 eV, so a negative energy needn't mean that the metal dissolves. A charge is the whole cell's, and needn't be the guest's oxidation state. Its images are corrected by Kumagai and Oba's scheme. Charges from 0 to +4 were tried. A learned potential relaxed over 100 starts in a cell, in its voids and its bonds, and at each charge r²SCAN relaxed the lowest few and some others. In cell 1 r²SCAN also started from low sites found there for Ti, Mn and Pt. In cell 2 r²SCAN also started from low sites found there for Pt, W and Mn. The guest replaces no atom, so a slow reaction with the film could end lower. A charge has values only if r²SCAN leaves no loose electron, hole or spin in the film in at least half of the cells, though the film's own bonds may take up or give a pair of electrons. A level under 0 or over the gap lies in a band. Two of the film's atoms count as bonded up to 0.33 Å over their covalent radii's sum, unless both are Si, Ge, B or P and they share two or more N, O or C neighbours. A bond is listed as broken or made only if their distance also changes by over 0.5 Å, and a metal's contacts with metals, Si or Ge aren't listed.", "references'_moments_μB": {"the_free_atom": 5.0}, "methods_agree_on": {"the_stablest_charge": true, "the_sign_from_its_crystal": true, "the_sign_from_the_free_atom": true}, "charges_with_no_value": {"+1": "In r²SCAN an electron lies in the film, away from the guest, in most or all of the cells.", "+2": "In r²SCAN an electron lies in the film, away from the guest, in most or all of the cells.", "+3": "In r²SCAN an electron lies in the film, away from the guest, in most or all of the cells."}, "doubts": ["The cells are too small for a higher charge, which may be stabler.", "Some of these results are doubtful; see the notes after them."], "notes_on_the_results": {"doubts": ["At charge 0 in cell 2, in r²SCAN, r²SCAN+rVV10, PBEsol, HSE06 and DD-PBE0, an electron lies in the film, away from the guest.", "At charge 0 in cell 2, the program questions the state or energy in HSE06 and DD-PBE0 (gap_may_close).", "At charge 0, the cells' sites rank quite differently in DD-PBE0 than in r²SCAN, so the mean there is probably too high, and its levels unsure."]}, "run_times": ["the guest's starting places, by geometry alone, 2 runs: 6 to 8 s each on 4 vCPUs (AMD EPYC 9755).", "relaxations with a learned potential, and not DFT, 20 runs (113 atoms): 6 to 17 s each on one shared H100.", "relaxations at each charge, in r²SCAN at the searches' cutoff, in our DFT code, 2 runs (113 atoms): 222 to 271 s each on one H100.", "relaxations at each charge, in r²SCAN at the searches' cutoff, in our DFT code, 10 runs (113 atoms): 548 to 4,263 s each on 4 vCPUs (AMD EPYC 9755).", "relaxations of the film with the guest taken out, in r²SCAN at the searches' cutoff, in our DFT code, 8 runs (112 atoms): 299 to 1,559 s each on 4 vCPUs (AMD EPYC 9755).", "single points in r²SCAN, with the search for lower states, in our DFT code, 8 runs (112 atoms): 61 to 281 s each on 8 vCPUs (AMD EPYC 9755).", "single points in r²SCAN, then r²SCAN+rVV10, then PBEsol, with the search for lower states, in our DFT code, 10 runs (112 to 113 atoms): 65 to 341 s each on 8 vCPUs (AMD EPYC, AMD EPYC 9755).", "single points in HSE06, then DD-PBE0, with the search for lower states, in our DFT code, 2 runs (112 atoms): 13 to 15 s each on one H200.", "single points in HSE06, then DD-PBE0, with the search for lower states, in our DFT code, 8 runs (113 atoms): 26 to 55 s each on one H100.", "the free atom in r²SCAN, in our DFT code (1 atoms): 25 s on 8 vCPUs (AMD EPYC).", "the free atom in r²SCAN+rVV10, in our DFT code (1 atoms): 38 s on 8 vCPUs (AMD EPYC).", "the free atom in PBEsol, in our DFT code (1 atoms): 18 s on 8 vCPUs (AMD EPYC).", "the free atom in HSE06, in our DFT code (1 atoms): 29 s on 8 vCPUs (AMD EPYC).", "the free atom in DD-PBE0, in our DFT code (1 atoms): 68 s on 8 vCPUs (AMD EPYC 9755).", "the guest's own crystal, relaxed in r²SCAN, in our DFT code (2 atoms): 18 s on 8 vCPUs (AMD EPYC).", "the guest's own crystal, relaxed in r²SCAN+rVV10, in our DFT code (2 atoms): 19 s on 8 vCPUs (AMD EPYC).", "the guest's own crystal, relaxed in PBEsol, in our DFT code (2 atoms): 13 s on 8 vCPUs (AMD EPYC)."]}